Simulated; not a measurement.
{"formula": "Li2Ca2P6O18·8H2O", "space_group": "P-1", "property": "band gap", "method": {"name": "HSE06, without phonons or spin–orbit coupling, but for the values that name the coupling", "program": "dft"}, "notes": ["Coordinates of k are in the reciprocal axes of the conventional cell."], "values": {"band_gap_eV": 7.34, "gap_type": "indirect", "valence_top_at": "zone-boundary point k = (0, 0.5, 0)", "conduction_bottom_at": "Γ", "least_direct_gap_eV": 7.41, "least_direct_gap_at": "Γ", "band_gap_with_spin_orbit_eV": 7.34}, "structure": {"cell": {"a": 7.218, "b": 7.586, "c": 10.172, "alpha": 85.73, "beta": 74.38, "gamma": 78.58}, "sites": [["Li", "1a", 0, 0, 0], ["Li", "1g", 0, 0.5, 0.5], ["Ca", "2i", 0.172, 0.193, 0.2403], ["H", "2i", 0.068, 0.2607, 0.7907], ["H", "2i", 0.0876, 0.6347, 0.0905], ["H", "2i", 0.1529, 0.3439, 0.9778], ["H", "2i", 0.1749, 0.178, 0.5522], ["H", "2i", 0.2981, 0.2957, 0.5956], ["H", "2i", 0.3064, 0.8613, 0.0921], ["H", "2i", 0.3499, 0.3858, 0.988], ["H", "2i", 0.359, 0.9815, 0.9651], ["P", "2i", 0.2554, 0.8041, 0.4857], ["P", "2i", 0.334, 0.8014, 0.7483], ["P", "2i", 0.4097, 0.5475, 0.2687], ["O", "2i", 0.02, 0.2622, 0.8903], ["O", "2i", 0.0997, 0.7042, 0.5627], ["O", "2i", 0.1214, 0.8561, 0.8148], ["O", "2i", 0.1649, 0.2794, 0.6081], ["O", "2i", 0.2045, 0.9711, 0.4075], ["O", "2i", 0.2146, 0.3886, 0.0413], ["O", "2i", 0.2446, 0.4492, 0.3259], ["O", "2i", 0.2672, 0.9827, 0.0553], ["O", "2i", 0.3765, 0.8487, 0.5867], ["O", "2i", 0.3823, 0.5851, 0.7512], ["O", "2i", 0.4164, 0.6566, 0.1407], ["O", "2i", 0.429, 0.667, 0.388], ["O", "2i", 0.4788, 0.8733, 0.7987]], "relaxed_in": "r²SCAN", "starting_structure": "a measured one from the Crystallography Open Database"}, "ground_state": {"method": "r²SCAN", "program": "dft", "energy_above_hull_meV_per_atom": 28, "band_gap_eV": 6.12, "magnetic_order": "none"}, "notes_on_the_results": {"notes": ["Spin–orbit coupling doesn't change the gap in r²SCAN on this structure, and so is taken not to change HSE06's."], "on_the_method": {"known_error": "In our tests on 19 crystals other than halides to which it gave over 6 eV, HSE06 missed the measured gap, mostly an edge of absorption, by 0.65 eV on average, and was usually too narrow."}}, "run_times": {"this_property": ["HSE06 single point with band energies (52 atoms, 12 k-points, bands at 6 k-points): 44 s on 16 vCPUs (AMD EPYC).", "r²SCAN+SOC single point with band energies (52 atoms, 18 k-points, with a search for the band edges over many further k-points): 44 s on 16 vCPUs (AMD EPYC).", "Together these used 23 vCPU-minutes.", "Of these, the runs added for a study of the band edges with spin–orbit coupling (methods run: r²SCAN+SOC) used 12 vCPU-minutes.", "A calculation may also rest on runs that weren't added for it."]}}